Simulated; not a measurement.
{"formula": "Ba3Sr3Ge4", "space_group": "Amm2", "property": "Bader charges", "method": {"name": "r²SCAN, with Bader's analysis of an all-electron density by linearised augmented plane waves (LAPW), on the structure that was relaxed by PAW", "program": "The DFT code, after a first analysis in the DFT code", "known_error": "LAPW is used since a first analysis by PAW showed a very flat density between the atoms. There a small change of the density can create, remove or multiply the electrons outside the atoms, and the DFT code warns that even a small error or strain can change an atom's charge by over 1 e. We give no figure for LAPW's own error, and these values are for one functional, one volume and one k-mesh, and for its default basis. A larger basis can still change or remove a faint maximum."}, "notes": ["Sites are numbered by element in the order of the structure's list, and are given only where an element's atoms differ by 0.05 e or more.", "A Bader charge is not an oxidation state: in a salt it's usually smaller, and in an alloy it also counts how the atoms share the space.", "Our own script averages the atoms' charges, and gives any maximum of the density on a bond between two like atoms of a non-metal or metalloid to those atoms.", "Electrons between the atoms, as in an electride, count as an atom's unless the density has a maximum there."], "caution": "The crystal's structure or ground state is in some doubt; see the notes after the results.", "values": {"mean_charges_e": {"Ba": 1.07, "Sr": 1.07, "Ge": -1.55}, "charges_of_unlike_sites_e": {"Sr1": 1.29, "Sr2": 0.96, "Ge1": -1.55, "Ge2": -1.61, "Ge3": -1.53}, "mean_basin_volumes_Å3": {"Ba": 31.9, "Sr": 27.6, "Ge": 41.1}, "electrons_outside_the_atoms_per_formula_unit": 0.21}, "structure": {"cell": {"a": 4.983, "b": 11.906, "c": 11.721}, "sites": [["Ba", "2a", 0, 0, 0], ["Ba", "4d", 0, 0.1695, 0.3318], ["Sr", "2a", 0, 0, 0.6567], ["Sr", "4e", 0.5, 0.2491, 0.5811], ["Ge", "2b", 0.5, 0, 0.224], ["Ge", "2b", 0.5, 0, 0.4451], ["Ge", "4e", 0.5, 0.1055, 0.824]], "relaxed_in": "r²SCAN", "starting_structure": "a calculated one from the Alexandria database"}, "ground_state": {"method": "r²SCAN", "program": "dft", "energy_above_hull_meV_per_atom": 88, "magnetic_order": "antiferromagnetic"}, "notes_on_the_results": {"notes": ["The density has maxima away from the nuclei, whose 0.21 electrons per formula unit belong to no atom.", "Those maxima are faint: on the way to a nearby nucleus the density falls by at most 0.063%. The charges of a formula unit's atoms add up to the electrons outside the atoms, and so depend on them too.", "No other run in this record confirms LAPW's figures.", "The LAPW run was spin-polarised, and its cell of 20 atoms ended with an absolute magnetisation of 3.50 μB, for the first analysis's 3.48.", "The remaining notes are on the crystal's structure and ground state.", "Only some starts reach its moments, and DFT often gives such a metal moments that the real one lacks, so this one's may not be real."]}, "run_times": {"this_property": ["r²SCAN single point with Bader charges (20 atoms, 144 k-points, spin-polarised): 4.1 min on 16 vCPUs (Intel Xeon).", "r²SCAN all-electron LAPW single point with Bader charges (20 atoms, 144 k-points, spin-polarised): 14 min on 16 vCPUs (Intel Xeon).", "Together these used 4.8 vCPU-hours."]}}